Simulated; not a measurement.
{"material": "Pnma YScO₃(001) on P-6m2 WC(10-11)", "what": "A dielectric film's permittivity, and the inverse capacitance of its ideal interface, calculated in r²SCAN+rVV10", "check_against_measurements": "The interface capacitance from this method failed its check against measurements, so it is only an ideal, abrupt interface's and shouldn't be taken for a real device's. On six measured capacitors it did worse than guessing, being about 60 m²/F too low for two of amorphous Al₂O₃, for which sapphire stood in, and from 7 too low to 9 too high for the others. The permittivities were far better than guessing, but also missed the bars that were set beforehand: the static one through a few crystals with soft modes, and the electronic one narrowly.", "cell": {"method": "Both lattices are from r²SCAN+rVV10 in VASP, and the electrode is strained to fit the film. This is the pair's smallest fit, whose faces needn't be those that would grow. The learned potential PET-MAD, with D3's dispersion, relaxed 32 placings and chose the endings and how the two lie. r²SCAN+rVV10 in our DFT code then relaxed the stack to 0.01 eV/Å, within any symmetry that it nearly had, and with the electrode's last 3 Å held where that potential left it. The DFT runs have no spin. It wasn't searched for unstable modes, and nothing tests whether the two would react.", "film": {"bulk_lattice_lengths_A": [5.715, 7.888, 5.417], "atoms": 90, "thickness_between_outer_atoms_A": 23.6, "plane_at_the_interface_before_relaxing": "3 O"}, "electrode": {"bulk_lattice_lengths_A": [2.905, 2.905, 2.833], "atoms": 48, "thickness_between_outer_atoms_A": 9.6, "plane_at_the_interface_before_relaxing": "4 C and 4 W", "strain_in_the_plane": "+4.1% and −1.6%"}, "shortest_distance_across": "2.00 Å, from the electrode's W to the film's O"}, "definitions": "The permittivity is along the film's normal. For a film of thickness t, 1/C per area is t/(ε ε₀) plus this one interface's inverse capacitance, and a capacitor's other interface adds its own. t counts from where the film would begin if all its atoms had the density of its middle, and each Å by which that plane is moved into the film adds 11.29/ε m²/F. A negative value only means that the film acts thinner than t. The added oxide thickness is the same quantity in Å of SiO₂. The electrode's imperfect screening is included. A small part of that, the Fermi level's rise within its bands, was worked out from its levels outside the program. Here t counts from 1.41 Å above the electrode's highest atom. Our DFT code's own output counts t from the input's dielectric_boundary, midway between the two sides, and lacks that small part, so it prints another value.", "with_relaxed_ions": {"method": "r²SCAN+rVV10, on 5×4 k-points with 0.15 eV of Gaussian smearing. A charged sheet over the film draws in 3×10¹² electrons per cm², and the values come from a straight line through the potential's change in the film. The ions relax in its field, at 0 K, with the film free along its normal and in shear but clamped in its plane. Constant forces cancel those that the first relaxation left.", "program": "Our DFT code (PAW, 500 eV)", "known_error": "The permittivity was a median of 4% from measurements at room temperature, on 39 crystals, but four of the five measured above 30 came out 18 to 110% too high. The inverse capacitance failed its check, and in trials on about 40 stacks a thicker film, a tighter relaxation or an electrode's finer k-mesh moved it by up to 0.8 m²/F, but for one that then fell into another structure.", "warnings": ["Some of these results are doubtful; see the notes after them."], "errors_from_the_lines_bend_and_any_leak_alone": {"permittivity": 1.0, "inverse_capacitance_m2_per_F": 0.4}, "static_permittivity": 23.9, "inverse_interface_capacitance_m2_per_F": -0.7, "added_oxide_thickness_A": -0.2, "notes_on_the_results": {"warnings": ["The gate stack's results may be inaccurate because the permittivity varies by 6.2% near the middle of the film. Use a thicker film of one material."]}}, "with_frozen_ions": {"method": "r²SCAN+rVV10, on 5×4 k-points with 0.15 eV of Gaussian smearing. A charged sheet over the film draws in 3×10¹² electrons per cm², and the values come from a straight line through the potential's change in the film. The ions are frozen.", "program": "Our DFT code (PAW, 500 eV)", "known_error": "The permittivity was 5% too high on average, against 36 measured crystals. This inverse capacitance wasn't compared with measurements. A k-mesh twice as fine moved it by up to 0.3 m²/F on ten electrodes. VASP repeated it within 0.5 on five of the six stacks that had a value in both codes.", "errors_from_the_lines_bend_and_any_leak_alone": {"permittivity": 0.001, "inverse_capacitance_m2_per_F": 0.01}, "electronic_permittivity": 4.43, "inverse_interface_capacitance_m2_per_F": -0.9, "added_oxide_thickness_A": -0.3}, "bulk_crystal": {"method": "The dielectric response of the film's bulk crystal in r²SCAN+rVV10, along the film's normal, at 0 K and in a fixed cell", "program": "our DFT code", "known_error": "Against measurements, the electronic value was 5% too high on average (41 crystals). The static one was a median of 5% off (43), but up to 60% too high where a mode is soft, and over three times too high in rutile.", "warnings": ["Some of these results are doubtful; see the notes after them."], "pressure_at_this_lattice_GPa": -0.9, "static_permittivity": 23.9, "electronic_permittivity": 4.44, "notes_on_the_results": {"warnings": ["The static dielectric tensor may be off by 0.1% because a polar mode is soft. Rerun with .accuracy('high') and without any SCF tolerance, then compare the two tensors."]}}, "structure": {"about": "As relaxed above. The first 90 atoms are the film's.", "cell_in_the_plane_A": [[5.715, 0.0], [0.0, 7.888]], "symbols": "O O O Y Sc Sc Y O O O O O O Y Sc Sc Y O O O O O O Y Sc Sc Y O O O O O O Y Sc Sc Y O O O O O O Y Sc Sc Y O O O O O O Y Sc Sc Y O O O O O O Y Sc Sc Y O O O O O O Y Sc Sc Y O O O O O O Y Sc Sc Y O O O C W C W C W C W C W C W C W C W C W C W C W C W C W C W C W C W C W C W C W C W C W C W C W C W", "positions_A": "2.04 3.80 40.74; 2.04 0.23 40.74; 0.30 5.96 40.47; 3.05 2.01 40.03; 0.18 7.89 39.95; 0.18 4.02 39.95; 2.56 5.96 40.00; 5.32 2.01 39.70; 4.03 4.53 38.91; 4.03 7.39 38.91; 1.04 4.41 38.20; 1.04 7.51 38.20; 2.50 2.01 37.96; 5.31 5.96 37.43; 2.87 7.91 37.26; 2.87 4.00 37.26; 0.36 2.01 37.15; 3.16 5.96 36.56; 4.58 3.42 36.23; 4.58 0.61 36.23; 1.72 3.43 35.60; 1.72 0.59 35.60; 0.30 5.96 35.28; 3.20 2.01 34.67; -0.02 0.04 34.58; -0.02 3.99 34.58; 2.46 5.96 34.45; 5.38 2.01 33.87; 3.94 4.52 33.54; 3.94 7.40 33.54; 1.09 4.52 32.90; 1.09 7.40 32.90; 2.52 2.01 32.56; 5.33 5.96 31.97; 2.84 0.04 31.87; 2.84 3.98 31.87; 0.34 2.01 31.77; 3.16 5.96 31.17; 4.59 3.46 30.84; 4.59 0.57 30.84; 1.73 3.46 30.19; 1.73 0.57 30.19; 0.30 5.96 29.86; 3.20 2.01 29.27; -0.02 0.04 29.17; -0.02 3.98 29.17; 2.47 5.96 29.06; 5.37 2.01 28.47; 3.94 4.52 28.14; 3.94 7.40 28.14; 1.08 4.52 27.49; 1.08 7.41 27.49; 2.51 2.01 27.17; 5.32 5.96 26.58; 2.83 0.04 26.46; 2.83 3.98 26.47; 0.34 2.01 26.36; 3.15 5.96 25.79; 4.58 3.44 25.43; 4.58 0.58 25.42; 1.72 3.44 24.80; 1.72 0.59 24.80; 0.29 5.96 24.47; 3.20 2.02 23.87; -0.02 0.04 23.76; -0.03 3.99 23.77; 2.46 5.95 23.67; 5.37 2.02 23.05; 3.92 4.52 22.77; 3.93 7.39 22.76; 1.14 4.53 22.13; 1.16 7.37 22.12; 2.53 2.00 21.69; 5.33 5.94 21.18; 2.86 7.92 21.06; 2.85 3.99 21.05; 0.33 2.04 20.96; 3.14 5.96 20.31; 4.78 3.76 20.31; 4.81 0.25 20.31; 1.73 3.43 19.34; 1.84 0.47 19.18; 0.34 5.95 18.89; 2.94 2.13 17.99; 5.63 0.07 18.53; 5.60 3.95 18.49; 2.49 6.08 18.23; 5.12 1.99 18.30; 3.76 4.34 17.60; 3.76 7.76 17.10; 5.18 0.98 6.00; 5.19 3.35 6.28; 0.90 2.78 7.82; 5.18 1.10 8.10; 0.90 0.57 9.69; 0.90 2.86 10.00; 5.18 2.34 11.57; 0.89 0.66 11.86; 0.90 4.10 13.42; 5.17 2.42 13.76; 0.92 1.85 15.33; 2.28 0.22 15.53; 3.75 4.92 6.00; 3.76 7.30 6.28; 5.18 6.73 7.82; 3.75 5.04 8.10; 5.18 4.51 9.68; 5.18 6.80 10.00; 3.76 6.28 11.57; 5.17 4.60 11.85; 5.17 0.15 13.45; 3.76 6.33 13.77; 5.22 5.84 15.28; 0.90 4.21 15.47; 2.32 0.98 6.00; 2.33 3.35 6.28; 3.75 2.78 7.82; 2.32 1.10 8.10; 3.75 0.57 9.69; 3.75 2.85 9.99; 2.33 2.33 11.56; 3.75 0.66 11.87; 3.75 4.11 13.42; 2.33 2.42 13.74; 3.71 1.98 15.35; 5.18 0.24 15.55; 0.89 4.92 6.00; 0.90 7.30 6.28; 2.32 6.73 7.82; 0.90 5.04 8.10; 2.33 4.51 9.68; 2.32 6.80 10.00; 0.89 6.29 11.56; 2.33 4.60 11.85; 2.33 0.16 13.44; 0.90 6.37 13.73; 2.29 5.84 15.35; 3.79 4.17 15.61"}, "run_times": ["structure search with the learned potential PET-MAD and D3 (138 atoms): 268 s on 16 vCPUs (Intel Xeon).", "r²SCAN+rVV10 relaxation of the stack in our DFT code (138 atoms): 1,479 s on 16 vCPUs (Intel Xeon).", "r²SCAN+rVV10 gating of the stack with frozen ions in our DFT code (138 atoms): 906 s on 16 vCPUs (Intel Xeon).", "r²SCAN+rVV10 gating of the stack with relaxed ions in our DFT code (138 atoms): 2,194 s on 32 vCPUs (AMD EPYC).", "r²SCAN+rVV10 dielectric response of the bulk crystal in our DFT code (20 atoms): 73 s on 16 vCPUs (AMD EPYC)."]}